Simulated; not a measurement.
{"formula": "Mg2OsH6", "space_group": "Fm-3m", "property": "relaxed structure and formation energy", "method": {"name": "r²SCAN", "program": "dft", "known_error": "On compounds other than oxides and halides in our tests, it missed measured formation enthalpies by 0.06 eV per atom and volumes by 1.6% on average. Its competing phases and elements may have used one too. Put on one zero, their energies agreed within 0.13 meV per atom in nine of ten, but about one magnetic run in fifty ended in another state."}, "notes": ["The values with spin–orbit coupling rest on a further run, with no atom moved. All the others leave it out.", "The hull is built from a list of measured and predicted phases of these elements, in the same method. Most of those were relaxed by a learned potential and then loosely by DFT, which in a few left the potential's cell as it was.", "In our tests the cohesive energies of 22 transition metals missed by 0.4 eV per atom on average, and a compound carries its elements' errors in proportion.", "The formation energy leaves out zero-point energy, which matters with so much hydrogen.", "The formation energy is relative to hcp Mg, hcp Os and H₂ molecules.", "Our list of phases has no other structure of this formula, so none was compared.", "The gap in r²SCAN is typically 20 to 30% too narrow, by our tests.", "With spin–orbit coupling a gap in r²SCAN is usually too narrow, so it needn't be nearer the real one than the gap without."], "caution": "Some of these results are doubtful; see the notes after them.", "structure": {"cell": {"a": 6.644}, "sites": [["Mg", "8c", 0.25, 0.25, 0.25], ["Os", "4a", 0, 0, 0], ["H", "24e", 0.2534, 0, 0]], "relaxed_in": "r²SCAN", "before_relaxation": {"source": "a calculated one from the Materials Project", "space_group": "Fm-3m", "cell": {"a": 6.635}, "sites": [["Mg", "8c", 0.25, 0.25, 0.25], ["Os", "4a", 0, 0, 0], ["H", "24e", 0.2538, 0, 0]]}}, "values": {"formation_energy_eV_per_atom": -0.403, "energy_above_hull_meV_per_atom": 0, "cohesive_energy_eV_per_atom": 3.24, "band_gap_eV": 3.83, "gap_is_direct": true, "least_direct_gap_eV": 3.83, "density_g_per_cm3": 5.55, "volume_Å3_per_atom": 8.15, "magnetic_order": "none", "formation_energy_with_spin_orbit_eV_per_atom": -0.397, "band_gap_with_spin_orbit_eV": 3.67, "least_direct_gap_with_spin_orbit_eV": 3.67, "dimensions_of_bonding": 3, "is_polar": false, "nearest_neighbours_Å": {"Os–H": 1.68, "Mg–H": 2.35}, "neighbours": {"Mg": "12 H at 2.35 Å [MgH₁₂ cuboctahedron]", "Os": "6 H at 1.68 Å [OsH₆ octahedron]", "H": "1 Os at 1.68 Å and 4 Mg at 2.35 Å"}, "shortest_distances_of_other_pairs_Å": {"Mg–Os": 2.88, "Mg–Mg": 3.32}, "lowest_mixture_of_other_formulas": [{"formula": "Mg2OsH4", "space_group": "Cmcm", "share_of_atoms": 0.778, "formation_energy_eV_per_atom": -0.361, "structure_is_by_analogy": true}, {"formula": "H2", "share_of_atoms": 0.222}], "energy_above_that_mixture_meV_per_atom": -122}, "notes_on_the_results": {"notes": ["A learned potential took the relaxation's first steps, and DFT finished it. Its relaxation looked for no distortion of lower symmetry, except any that an order of spins or orbitals brings. A separate calculation of its harmonic phonons, in the same method, gave an imaginary mode. That may mean that the crystal would distort at 0 K. These values are for the structure as given.", "Through its 12 H, Mg shares faces with 6 Mg and 4 Os, and corners with 12 Mg. Through its 6 H, Os shares faces with 8 Mg.", "The relaxed crystal is itself among the listed phases, one from the Materials Project, and the Materials Project or the COD lists a sample in its space group.", "No moments survive from a start with parallel spins.", "The band gap is direct, at X. The valence bands are as high at W, to within 0.01 eV. The conduction bands are as low at a point near k = (0.89, 0, 0), to within 0.01 eV. Here k is in the reciprocal axes of the conventional cell."]}, "run_times": {"relaxation_and_ground_state": ["r²SCAN single point, 3 runs (9 atoms): from 4 s (5×5×5 k-mesh, spin-polarised) to 4 s (5×5×5 k-mesh) on 4 vCPUs (AMD EPYC), summing to 12 s.", "r²SCAN relaxation (9 atoms, 5×5×5 k-mesh, 6 steps): 5 s on 4 vCPUs (AMD EPYC).", "r²SCAN single point with band energies, 2 runs (9 atoms, 5×5×5 k-mesh): 5 s (bands at 47 k-points) and 5 s (bands at 16 k-points) on 4 vCPUs (AMD EPYC).", "r²SCAN+SOC single point with band energies (9 atoms, 5×5×5 k-mesh, bands at 10 k-points): 6 s on 4 vCPUs (AMD EPYC).", "r²SCAN+SOC single point with band energies (9 atoms, 5×5×5 k-mesh, with a search for the band edges over many further k-points): 4 s on 16 vCPUs (AMD EPYC).", "Together these used 3.3 vCPU-minutes."]}}